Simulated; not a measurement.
{"formula": "Cu2InAlSe4", "space_group": "I-4", "property": "Bader charges", "method": {"name": "r²SCAN, with Bader's analysis of the density", "program": "our DFT code", "known_error": "In our tests on over 100 crystals, our DFT code's and VASP's mean charges of an element differed by 0.01 e in the median, and by about 0.3 e at most, in perchlorates, where our DFT code's match a calculation with all the electrons."}, "notes": ["A Bader charge is not an oxidation state: in a salt it's usually smaller, and in an alloy it also counts how the atoms share the space.", "Our own script averages the atoms' charges, and gives any maximum of the density on a bond between two like atoms of a non-metal or metalloid to those atoms.", "The remaining notes are on the crystal's structure and ground state.", "r²SCAN puts Cu's and Ag's filled d levels too high, so such a compound's gap is typically 0.6 to 1.1 eV too narrow, and can close."], "structure": {"cell": {"a": 5.697, "c": 11.362}, "sites": [["Cu", "2a", 0, 0, 0], ["Cu", "2c", 0, 0.5, 0.25], ["In", "2b", 0, 0, 0.5], ["Al", "2d", 0, 0.5, 0.75], ["Se", "8g", 0.2337, 0.2369, 0.8681]], "relaxed_in": "r²SCAN", "starting_structure": "a calculated one from the Materials Project"}, "values": {"mean_charges_e": {"Cu": 0.42, "In": 1.12, "Al": 2.2, "Se": -1.04}, "mean_basin_volumes_Å3": {"Cu": 15.5, "In": 20.7, "Al": 6.6, "Se": 31.5}}, "ground_state": {"method": "r²SCAN", "program": "our DFT code", "energy_above_hull_meV_per_atom": 4, "magnetic_order": "none"}, "run_times": {"this_property": ["Our DFT code, r²SCAN single point with Bader charges (8 atoms, 200 k-points): 12 s on 4 vCPUs (AMD EPYC)."]}}